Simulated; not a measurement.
{"formula": "TaSe2", "space_group": "R-3m", "property": "plasma frequency and Fermi velocity", "method": {"name": "r²SCAN+rVV10", "program": "The DFT code and BoltzTraP2 26.3.1", "known_error": "In our tests on 28 metals, its plasma frequencies missed the measured ones by 13% in the median and were mostly too high, most of all in the magnets Fe and FeSn, at 1.7 and 2.6 times the measured."}, "notes": ["BoltzTraP2 interpolated the bands from 319 irreducible k-points. The sums over the Fermi surface are at 300 K, without spin–orbit coupling. The plasma frequency is Drude's, unscreened. All electrons are taken to have one mean free path λ, which isn't calculated. Correlations that make electrons heavier are left out."], "values": {"plasma_frequency_eV": 4.39, "rms_fermi_velocity_1e5_m_per_s": 5.47, "resistivity_times_mean_free_path_1e-16_ohm_m2": 15.0, "lowest_plasma_frequency_eV": 1.69, "highest_plasma_frequency_eV": 5.24, "resistivity_times_mean_free_path_along_best_axis_1e-16_ohm_m2": 10.8, "resistivity_times_mean_free_path_along_worst_axis_1e-16_ohm_m2": 63.6}, "measured": ["Measured on TaSe2 (P63/mmc): plasma energy 0.746 eV (single crystal, along c, polarised reflectivity)."], "structure": {"cell": {"a": 3.481, "c": 19.314}, "sites": [["Ta", "3a", 0, 0, 0], ["Se", "6c", 0, 0, 0.2486]], "relaxed_in": "r²SCAN+rVV10", "starting_structure": "a calculated one from the Materials Project"}, "ground_state": {"method": "r²SCAN+rVV10", "program": "dft", "energy_above_hull_meV_per_atom": 38, "magnetic_order": "none"}, "notes_on_the_results": {"notes": ["The plasma frequency is 5.24 eV in the ab plane and 1.69 along c, with a root mean square of 4.39. On their own k-mesh, these sums have 0.55 states per eV and atom at the Fermi level.", "The resistivity times λ is 10.8 × 10⁻¹⁶ Ω m² in the ab plane and 63.6 along c, with a harmonic mean of 15.0.", "The remaining notes are on the crystal's structure and ground state.", "The crystal lies 38 meV per atom above another structure of this formula, a measured one (COD 2310532) in space group P6_3/mmc."]}, "run_times": {"this_property": ["r²SCAN+rVV10 single point with band energies, 3 runs (3 atoms, 722 k-points): from 9 s (bands at 132 k-points) to 11 s (bands at 320 k-points) on 4 vCPUs (AMD EPYC), summing to 31 s.", "BoltzTraP2, band interpolation and Boltzmann transport, 2 runs (3 atoms, 5 bands): 7 s (319 irreducible k-points) and 9 s (132 irreducible k-points) on 4 vCPUs (AMD EPYC).", "Together these used 3.1 vCPU-minutes."]}}